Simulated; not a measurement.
{"formula": "SrCaHgP2", "space_group": "Cmc2_1", "property": "effective masses", "method": {"name": "r²SCAN+rVV10 without spin–orbit coupling or phonons, as the bare bands' conductivity masses, averaged over each edge's carriers at 300 K", "program": "The DFT code and BoltzTraP2 26.3.1", "known_error": "In our tests against HSE06 with spin–orbit coupling, r²SCAN's mean masses were 8% off for the electrons of 12 semiconductors and 13% off for the holes of nine, which were mostly too light."}, "notes": ["A carrier's mass is the harmonic mean over directions.", "The distance to the next band is the least at one k-point, among the states within 0.1 eV of the edge.", "The remaining notes are on the crystal's structure and ground state.", "Without spin–orbit coupling, a narrow gap in r²SCAN+rVV10 of a compound of Sb, Te, Hg or Tl can be too wide as well as too narrow."], "values": {"electron_mass_mₑ": 0.22, "electron_masses_by_direction_mₑ": {"along c": 0.2, "along a": 0.23, "along b": 0.23}, "electron_density_of_states_mass_mₑ": 0.2, "effective_density_of_conduction_states_at_300_K_per_cm3": 2.2e+18, "conduction_bottom_at": "Γ", "distance_to_the_next_conduction_band_eV": 0.38, "hole_mass_mₑ": 0.32, "hole_masses_by_direction_mₑ": {"along a": 0.15, "along b": 0.53, "along c": 0.96}, "hole_density_of_states_mass_mₑ": 0.39, "effective_density_of_valence_states_at_300_K_per_cm3": 6.2e+18, "valence_top_at": "Γ", "distance_to_the_next_valence_band_eV": 0.13}, "structure": {"cell": {"a": 4.248, "b": 16.792, "c": 6.859}, "sites": [["Sr", "4a", 0, 0.198, 0], ["Ca", "4a", 0, 0.0277, 0.3199], ["Hg", "4a", 0, 0.3989, 0.1561], ["P", "4a", 0, 0.1735, 0.5334], ["P", "4a", 0, 0.4407, 0.5315]], "relaxed_in": "r²SCAN+rVV10", "starting_structure": "a calculated one from the Open Quantum Materials Database"}, "ground_state": {"method": "r²SCAN+rVV10", "program": "dft", "energy_above_hull_meV_per_atom": 0, "magnetic_order": "none"}, "run_times": {"this_property": ["r²SCAN+rVV10 single point with band energies, 6 runs (10 atoms, 135 k-points): from 8 s (bands at 177 k-points) to 23 s (bands at 106 k-points) on 16 vCPUs, summing to 89 s.", "BoltzTraP2, band interpolation and Boltzmann transport (10 atoms, 5 bands, 465 irreducible k-points): 18 s on 4 vCPUs (AMD EPYC).", "Together these used 25 vCPU-minutes."]}}